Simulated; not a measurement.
{"formula": "Ag2HgCl4", "space_group": "I-42m", "property": "spin–orbit splittings at the band edges", "method": {"name": "r²SCAN with spin–orbit coupling", "program": "dft", "known_error": "In our tests on 11 semiconductors with no atom heavier than tellurium, r²SCAN's split-off energies were typically 5% under the measured ones (in Carrier and Wei, arXiv:cond-mat/0403409), while its gaps are usually too narrow, and its spin splittings have had only one test against measurement (Sakano et al., arXiv:1205.3005)."}, "notes": ["The bands, and so the gap, were made self-consistent with spin–orbit coupling, with no atom moved.", "The remaining notes are on the crystal's structure and ground state.", "r²SCAN+rVV10 puts Cu's and Ag's filled d levels too high, so such a compound's gap is typically 1 to 2 eV too narrow, and can close."], "caution": "Some of these results are doubtful; see the notes after them.", "values": {"r²SCAN_gap_without_the_coupling_eV": 1.52, "r²SCAN_gap_with_the_coupling_eV": 1.46, "valence_top_at": "Γ", "conduction_bottom_at": "Γ", "valence_spin_splitting_meV": 7, "valence_spin_splitting_coefficient_α_eV_Å": 0.14, "conduction_spin_splitting_meV": 0, "conduction_spin_splitting_coefficient_α_eV_Å": "under 0.05"}, "structure": {"cell": {"a": 5.414, "c": 12.544}, "sites": [["Ag", "4d", 0, 0.5, 0.25], ["Hg", "2a", 0, 0, 0], ["Cl", "8i", 0.2718, 0.2718, 0.1135]], "relaxed_in": "r²SCAN+rVV10", "starting_structure": "a calculated one, made by putting other elements into a structure from the Materials Project or the Crystallography Open Database and relaxing it with the learned potential PET-OMat"}, "ground_state": {"method": "r²SCAN+rVV10", "program": "dft", "energy_above_hull_meV_per_atom": 87, "magnetic_order": "none"}, "notes_on_the_results": {"notes": ["r²SCAN's gap with the coupling, 1.46 eV, is well under HSE06's with spin–orbit coupling, 2.49, which can make the spin splittings many times too large.", "Without the coupling, neither edge is a threefold level that lies clear of the other bands, so no split-off energy is given.", "Spins at the valence edge: the band's two branches lie 7.0 meV apart. The edge lies 0.026 Å⁻¹ from Γ, where time reversal makes them meet, and under 1 meV higher than the band there. Near Γ they part by 2αk, with a linear coefficient α of 0.14 eV Å across [0 0 1] and next to nothing along it. The two branches carry next to no spin.", "Spins at the conduction edge: the band's two branches lie within 1 meV of each other. Near Γ they have no splitting that is linear in k, or one with a coefficient under 0.05 eV Å. The fit gives about 0.039, which is too small to be resolved here."]}, "run_times": {"this_property": ["r²SCAN single point, 2 runs (7 atoms): 7 s (75 k-points) and 17 s (200 k-points) on 4 vCPUs (Intel Xeon).", "r²SCAN single point with band energies, 2 runs (7 atoms, 75 k-points): 8 s (bands at 10 k-points) and 14 s (bands at 38 k-points) on 4 vCPUs (Intel Xeon).", "r²SCAN+SOC single point with band energies (7 atoms, 75 k-points, with a search for the band edges over many further k-points): 23 s on 16 vCPUs (Intel Xeon).", "Together these used 9.2 vCPU-minutes."]}}